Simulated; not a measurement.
{"formula": "CuMn3Br8", "space_group": "C2/m", "property": "magnetic ordering temperature, exchange couplings and magnons", "method": {"name": "r²SCAN+U+rVV10 (U = 1.7 eV on Mn) fit to collinear orders' energies, with a classical Monte Carlo", "program": "The DFT code and UppASD 6.0.2", "known_error": "On oxides and fluorides with a U it was mostly too low, and came within a quarter of the measured ordering temperature for 7 of 9 in our first test but only 1 of 11 in a second, where it gave 0.1 to 2 times the measured one, and it was far too high for a ferromagnetic iodide."}, "notes": ["These values belong to the calculated collinear order, which may well not be the real one, and another order would have others.", "The couplings are from the energies of collinear orders, with the relaxed crystal held. 39 runs were made, in cells of up to 24 atoms. The k-meshes have 32 to 64 points. The order's distortion, which is averaged out of the structure, is left out of these runs too. It lowers the calculated order, so the model can understate that order's stability and its ordering temperature.", "This fit gave KCuF₃ five times its measured temperature, so with spins on Cu its temperatures may be far too high.", "The Curie–Weiss temperature is much rougher than an ordering temperature, and can have the wrong sign where couplings compete.", "A coupling's neighbours are the number of such pairs that an atom of its first site has, on average.", "With a U the couplings and magnons may still be too strong. Classical spins order too low, which can hide that in the temperature.", "An element's sites are numbered as they come in the structure.", "The remaining notes are on the crystal's structure and ground state.", "r²SCAN binds monovalent Cu in halides too weakly against divalent Cu and the metal, by 0.3 to 0.5 eV for each Cu atom in our tests against measurement. So it makes the real CuCl, CuBr and CuI unstable, and halides with less Cu too stable.", "r²SCAN+U+rVV10 can choose the wrong magnetic order, or give one to a crystal that really has none."], "caution": "Some of these results are doubtful; see the notes after them.", "structure": {"cell": {"a": 13.078, "b": 7.724, "c": 7.702, "beta": 126.17}, "sites": [["Cu", "2a", 0, 0, 0], ["Mn", "2b", 0, 0.5, 0], ["Mn", "4e", 0.25, 0.25, 0], ["Br", "4i", 0.231, 0, 0.2319], ["Br", "4i", 0.2463, 0, 0.7545], ["Br", "8j", -0.0003, 0.2514, 0.7563]], "relaxed_in": "r²SCAN+U+rVV10 (U = 1.7 eV on Mn)", "starting_structure": "a calculated one from the Alexandria database"}, "values": {"neel_temperature_K": null, "mean_field_temperature_K": null, "curie_weiss_temperature_K": -6.3, "model_keeps_the_order": null, "magnon_bandwidth_meV": null, "mean_spins_with_what_they_induce_μB": {"Cu": 1.0, "Mn1": 5.0, "Mn2": 5.0}, "chief_couplings": [{"pair": "Cu–Mn2", "distance_Å": 3.8, "neighbours": 4, "spins": "half opposed", "J_meV": 1.36}, {"pair": "Cu–Mn2", "distance_Å": 6.63, "neighbours": 4, "spins": "half opposed", "J_meV": -0.67}, {"pair": "Cu–Mn2", "distance_Å": 6.65, "neighbours": 4, "spins": "half opposed", "J_meV": 0.53}, {"pair": "Mn1–Mn2", "distance_Å": 3.8, "neighbours": 4, "spins": "half opposed", "J_meV": 1.16}, {"pair": "Mn1–Mn2", "distance_Å": 6.65, "neighbours": 4, "spins": "half opposed", "J_meV": -0.62}, {"pair": "Cu–Mn1", "distance_Å": 3.86, "neighbours": 2, "spins": "opposed", "J_meV": -5.92}, {"pair": "Cu–Cu", "distance_Å": 7.59, "neighbours": 4, "spins": "opposed", "J_meV": -1.18}, {"pair": "Cu–Cu", "distance_Å": 7.59, "neighbours": 4, "spins": "opposed", "J_meV": -0.87}, {"pair": "Mn2–Mn2", "distance_Å": 7.59, "neighbours": 2, "spins": "opposed", "J_meV": -0.56}, {"pair": "Mn2–Mn2", "distance_Å": 7.59, "neighbours": 2, "spins": "opposed", "J_meV": -0.47}, {"pair": "Mn1–Mn1", "distance_Å": 7.59, "neighbours": 4, "spins": "opposed", "J_meV": -0.52}]}, "ground_state": {"method": "r²SCAN+U+rVV10", "program": "dft", "energy_above_hull_meV_per_atom": 23, "magnetic_order": "antiferromagnetic"}, "notes_on_the_results": {"notes": ["They are fitted to E = −Σ J e·e over pairs of unit vectors, so a positive J favours parallel spins. There are 23 couplings, out to 7.7 Å, which take in those of longer bonds. Of the couplings, 12 are too small to tell from none, and taken as none. The fit misses the energies by 0.34 meV per spin, where those energies span 11 meV per spin. So large a misfit could hide weak couplings that matter, so the results are rough.", "All of one atom's couplings add up to: Cu +20.0, Mn1 +13.9, Mn2 +2.07 meV. In such a sum each counts as positive where it favours this order. In the model, parallel spins lie 7.8 meV per spin above this order, with the structure held.", "Cooled in UppASD, the model ends in a spiral or canted state, 0.61 meV per spin below this order. That gain is 11.3% of the cooled state's energy. In that state the Cu–Mn2 pairs at 3.80 Å that are opposed in this order have a mean cosine of +0.47, and the Mn1–Mn2 pairs at 3.80 Å that are parallel in this order have a mean cosine of −0.46. The gain is under twice what the fit misses its own energies by, so it doesn't show which state is really lower.", "In a classical Monte Carlo (UppASD) the cooled state orders at 38 K, against 67 K in mean field. Since that state isn't the collinear order that was calculated, neither of its temperatures is given as a value.", "With the same couplings, quantum spins that all had one S would have mean-field and Curie–Weiss temperatures (S + 1)/S times as large as these classical ones. But the model's moments differ in size, and if the real spins do too, no such factor holds.", "The remaining notes are on the crystal's structure and ground state.", "In its magnetic order, a distortion shifts atoms by up to 0.01 Å, which is averaged out in the structure that is given.", "The crystal has moments on Cu, which has no U, and in our tests on such compounds so narrow a gap in r²SCAN+U+rVV10 was typically a seventh of HSE06's."]}, "run_times": {"this_property": ["r²SCAN+U+rVV10 single point, 39 runs (spin-polarised): from 6 s (12 atoms, 4×4×4 k-mesh) to 55 s (24 atoms, 32 k-points) on 16 vCPUs, summing to 13 min.", "UppASD, classical Heisenberg Monte Carlo temperature scan with the model's ground state (8 spins and 64 couplings per cell, supercells of some thousands of spins): 55 s on 16 vCPUs (Intel Xeon).", "Together these used 3.6 vCPU-hours."]}}